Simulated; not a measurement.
{"formula": "Ta2FeGa3", "space_group": "P6_3/mmc", "property": "relaxed structure and formation energy", "method": {"name": "r²SCAN", "program": "dft", "known_error": "On magnetic metals in our tests, it missed measured formation enthalpies by 0.08 eV per atom and volumes by 2% on average. Its competing phases and elements may have used any of our builds. Put on one zero, their energies agreed within 0.13 meV per atom in nine of ten, but about one magnetic run in fifty ended in another state."}, "notes": ["A learned potential took the relaxation's first steps, and DFT finished it. No distortion of lower symmetry was looked for, except any that an order of spins or orbitals brings, so the crystal may be unstable against one.", "The values with spin–orbit coupling rest on a further run, with no atom moved and the spins started along c. All the others leave it out.", "The hull is built from a list of measured and predicted phases of these elements, in the same method. Most of those were relaxed by a learned potential and then loosely by DFT, which in a few left the potential's cell as it was.", "In our tests the cohesive energies of 22 transition metals missed by 0.4 eV per atom on average, and a compound carries its elements' errors in proportion.", "The states at the Fermi level are averaged over about 0.1 eV.", "The formation energy is relative to bcc Ta, ferromagnetic bcc Fe and α-Ga.", "Our list of phases has no other structure of this formula, so none was compared.", "r²SCAN puts the magnetic metals Cr, Fe and Co too low in energy beside many of their compounds, so one that has been made can seem unstable, most of all where that element is among its competing phases. In our tests, the formation energies of CoSb, Co₂P, Zr₂Co, HfCo₂, FeGe, FeSi and Cr₃Si lay about 0.1 to 0.2 eV per atom above measured ones, but those of Pt's alloys with Cr or Fe (CrPt₃, FePt, FePt₃ and Fe₃Pt) lay about as far below.", "r²SCAN can give a metal moments that are too large, or that the real one lacks, and can choose the wrong order."], "values": {"formation_energy_eV_per_atom": -0.26, "energy_above_hull_meV_per_atom": 0, "cohesive_energy_eV_per_atom": 5.11, "band_gap_eV": 0.0, "states_at_fermi_level_per_eV_per_atom": 0.29, "unenhanced_sommerfeld_coefficient_mJ_per_K2_per_mol_of_atoms": 0.69, "density_g_per_cm3": 11.88, "volume_Å3_per_atom": 14.6, "magnetic_order": "antiferromagnetic", "kind_of_order_is_decided_in_this_method": true, "net_moment_μB_per_formula_unit": 0.0, "formation_energy_with_spin_orbit_eV_per_atom": -0.262, "band_gap_with_spin_orbit_eV": 0.0, "states_at_fermi_level_with_spin_orbit_per_eV_per_atom": 0.29, "dimensions_of_bonding": 3, "is_polar": false, "nearest_neighbours_Å": {"Fe–Ga": 2.48, "Ta–Ga": 2.9}, "neighbours": {"Ta": "9 Ga (3 at 2.90 and 6 at 2.92 Å), 3 Fe at 2.95 Å and 4 Ta (1 at 2.98 and 3 at 3.08 Å)", "Fe": "6 Ga at 2.48 Å and 6 Ta at 2.95 Å [icosahedron]", "Ga": "2 Fe at 2.48 Å, 4 Ga (2 at 2.48 and 2 at 2.54 Å) and 6 Ta (2 at 2.90 and 4 at 2.92 Å) [icosahedron]"}, "lowest_mixture_of_other_formulas": [{"formula": "Ta5Ga13", "space_group": "Cmmm", "share_of_atoms": 0.414, "formation_energy_eV_per_atom": -0.232, "structure_is_by_analogy": true}, {"formula": "Ta3Ga2", "space_group": "P4/mbm", "share_of_atoms": 0.364, "formation_energy_eV_per_atom": -0.364, "structure_is_from": "the Materials Project"}, {"formula": "Fe3Ga", "space_group": "Pm-3m", "share_of_atoms": 0.222, "formation_energy_eV_per_atom": -0.126, "structure_is_from": "the Materials Project"}], "energy_above_that_mixture_meV_per_atom": -4}, "structure": {"cell": {"a": 5.025, "c": 8.014}, "sites": [["Ta", "4f", "1/3", "2/3", 0.0643], ["Fe", "2a", 0, 0, 0], ["Ga", "6h", 0.8314, 0.6628, 0.25]], "relaxed_in": "r²SCAN", "before_relaxation": {"source": "a calculated one from the Alexandria database", "space_group": "P6_3/mmc", "cell": {"a": 5.064, "c": 7.991}, "sites": [["Ta", "4f", "1/3", "2/3", 0.0646], ["Fe", "2a", 0, 0, 0], ["Ga", "6h", 0.8317, 0.6634, 0.25]]}}, "notes_on_the_results": {"notes": ["It has no gap, as the valence and conduction bands overlap, by at least 0.65 eV.", "With spin–orbit coupling it has no gap, as the valence and conduction bands overlap by at least 0.62 eV. Without it there is none, as they overlap by at least 0.65 eV. The two overlaps come from different k-points, so a change in them needn't all be the coupling's."]}, "run_times": {"relaxation_and_ground_state": ["The learned potential PET-OMat, first guess at the structure, which DFT may not use (12 atoms): 11 s on 4 vCPUs (AMD EPYC).", "r²SCAN single point, 11 runs (12 atoms): from 11 s (245 k-points, light settings) to 30 s (245 k-points, spin-polarised, light settings) on 4 vCPUs (Intel Xeon), summing to 3.5 min.", "r²SCAN single point, 9 runs (spin-polarised): from 7 s (24 atoms, 120 k-points, light settings) to 34 s (12 atoms, 600 k-points) on 16 vCPUs, summing to 2.1 min.", "r²SCAN relaxation, 2 runs (12 atoms, 320 k-points, spin-polarised): 15 s (5 steps) and 17 s (6 steps) on 16 vCPUs (Intel Xeon).", "r²SCAN single point with band energies, 4 runs (12 atoms, 600 k-points, spin-polarised): from 10 s (bands at 21 k-points) to 45 s (bands at 531 k-points) on 16 vCPUs, summing to 92 s.", "r²SCAN single point with density of states (12 atoms, 144 k-points, 1,152-point k-mesh for the density of states, spin-polarised): 9 s on 16 vCPUs (AMD EPYC).", "r²SCAN+SOC single point with density of states (12 atoms, 144 k-points, 1,152-point k-mesh for the density of states): 20 s on 16 vCPUs (AMD EPYC).", "r²SCAN+SOC single point with band energies (12 atoms, 144 k-points, bands at 16 k-points): 17 s on 16 vCPUs (AMD EPYC).", "Together these used 93 vCPU-minutes."]}}